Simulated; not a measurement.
{"formula": "SrCa2Sn4", "space_group": "C2/c", "property": "electric field gradients and quadrupole couplings", "method": {"name": "r²SCAN", "program": "dft", "known_error": "In our tests on 74 crystals, 83 quadrupole couplings of various elements lay typically 10% from the measured ones, and within 25% four times in five, though small ones can be far off."}, "notes": ["The gradients are for atoms at rest. Vzz is the tensor's principal value of largest size. A coupling is the size of eQVzz/h, for the isotope's tabulated quadrupole moment Q (Stone, IAEA, INDC(NDS)-0833, 2021). A site's number counts its element's sites in the structure's order.", "Spin–orbit coupling is left out, which can move the gradients at and beside Sn. In our tests it moved some heavy elements' by next to nothing, and Bi's in Bi₂Se₃ by over half."], "caution": "Some of these results are doubtful; see the notes after them.", "values": {"sites": {"Sr": {"Vzz_1e21_V_per_m2": 4.45, "asymmetry": 0.28, "isotope": "87Sr", "quadrupole_coupling_size_MHz": 32.8, "highest_NQR_line_MHz": 5.43}, "Ca": {"Vzz_1e21_V_per_m2": -0.56, "asymmetry": 0.24, "Vzz_axis": "towards a neighbouring Sn", "isotope": "43Ca", "quadrupole_coupling_size_MHz": 0.557, "highest_NQR_line_MHz": 0.119}, "Sn1": {"Vzz_1e21_V_per_m2": -10.6, "asymmetry": 0.9}, "Sn2": {"Vzz_1e21_V_per_m2": -21.6, "asymmetry": 0.44}}}, "structure": {"cell": {"a": 18.434, "b": 6.472, "c": 7.253, "beta": 98.45}, "sites": [["Sr", "4e", 0, 0.2462, 0.25], ["Ca", "8f", 0.1944, 0.4248, 0.1546], ["Sn", "8f", 0.0791, 0.2566, 0.8131], ["Sn", "8f", 0.159, 0.0867, 0.5116]], "relaxed_in": "r²SCAN", "starting_structure": "a calculated one from the Alexandria database"}, "ground_state": {"method": "r²SCAN", "program": "dft", "energy_above_hull_meV_per_atom": 73, "magnetic_order": "none"}, "notes_on_the_results": {"notes": ["At Sr, Sn1 and Sn2, a coarser mesh of k-points may change the gradient by up to a quarter, or by 0.04 × 10²¹ V/m² where it is small.", "Where the asymmetry is near 1, Vzz's sign and axis say little."]}, "run_times": {"this_property": ["r²SCAN single point with electric field gradients, 2 runs (14 atoms): 12 s (240 k-points) and 36 s (480 k-points) on 16 vCPUs (Intel Xeon)."]}}